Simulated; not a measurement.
{"formula": "Tl2Pt(CN)4", "space_group": "P2_1/c", "property": "electric field gradients and quadrupole couplings", "method": {"name": "r²SCAN", "program": "dft", "known_error": "In our tests on 74 crystals, 83 quadrupole couplings of various elements lay typically 10% from the measured ones, and within 25% four times in five, though small ones can be far off."}, "notes": ["The gradients are for atoms at rest. Vzz is the tensor's principal value of largest size. A coupling is the size of eQVzz/h, for the isotope's tabulated quadrupole moment Q (Stone, IAEA, INDC(NDS)-0833, 2021). A site's number counts its element's sites in the structure's order.", "Spin–orbit coupling is left out, which can move the gradients at and beside Tl and Pt. In our tests it moved some heavy elements' by next to nothing, and Bi's in Bi₂Se₃ by over half.", "We haven't compared a gradient at Tl with measurement, so the known error doesn't cover it.", "The remaining notes are on the crystal's structure and ground state.", "The gap in r²SCAN is typically 20 to 30% too narrow, by our tests.", "With spin–orbit coupling a gap in r²SCAN is usually too narrow, so it needn't be nearer the real one than the gap without."], "caution": "Some of these results are doubtful; see the notes after them.", "structure": {"cell": {"a": 6.394, "b": 7.329, "c": 9.937, "beta": 112.23}, "sites": [["Tl", "4e", 0.3088, 0.1482, 0.5801], ["Pt", "2a", 0, 0, 0], ["C", "4e", 0.005, 0.4997, 0.7009], ["C", "4e", 0.2674, 0.663, 0.5636], ["N", "4e", 0.0084, 0.0005, 0.3187], ["N", "4e", 0.4238, 0.7405, 0.1029]], "relaxed_in": "r²SCAN", "starting_structure": "a measured one from the Crystallography Open Database"}, "values": {"sites": {"Tl": {"Vzz_1e21_V_per_m2": -2.21, "asymmetry": 0.84}, "Pt": {"Vzz_1e21_V_per_m2": null}, "C1": {"Vzz_1e21_V_per_m2": -5.22, "asymmetry": 0.05}, "C2": {"Vzz_1e21_V_per_m2": -5.3, "asymmetry": 0.02}, "N1": {"Vzz_1e21_V_per_m2": -6.94, "asymmetry": 0.16, "Vzz_axis": "along c (towards a neighbouring C)", "isotope": "14N", "quadrupole_coupling_size_MHz": 3.43, "highest_NQR_line_MHz": 2.71}, "N2": {"Vzz_1e21_V_per_m2": -7.36, "asymmetry": 0.11, "Vzz_axis": "towards a neighbouring C", "isotope": "14N", "quadrupole_coupling_size_MHz": 3.64, "highest_NQR_line_MHz": 2.82}}}, "ground_state": {"method": "r²SCAN", "program": "dft", "energy_above_hull_meV_per_atom": 175, "magnetic_order": "none"}, "notes_on_the_results": {"notes": ["In 10²¹ V/m², Vzz comes out as +62.5 (asymmetry 0.01) at Pt. That isn't given as a value, since it's what is left of large parts that cancel, on which our codes have disagreed.", "By Löwdin's projections, N1's p orbital along the axis of Vzz holds 1.44 electrons, and the two across it 1.18 each on average; N2's p orbital along the axis of Vzz holds 1.45 electrons, and the two across it 1.17 each on average. These counts move charge from anions to cations, so they compare only between sites with like neighbours, and to about 0.03 electron. In our tests such counts followed large changes of a gradient, but not always those of about 10%.", "Where the asymmetry is near 1, Vzz's sign and axis say little."]}, "run_times": {"this_property": ["r²SCAN single point with electric field gradients (22 atoms, 90 k-points): 10 s on 16 vCPUs (AMD EPYC).", "r²SCAN single point (22 atoms, 90 k-points): 22 s on 16 vCPUs (AMD EPYC).", "Together these used 8.5 vCPU-minutes."]}}